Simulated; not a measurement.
{"defect": "interstitial O", "place": "5.4 Å into the amorphous SiO₂ from interface 2, monoclinic HfO₂(001) over amorphous SiO₂", "stack": "monoclinic HfO₂(001) on amorphous SiO₂", "series": ["interstitial O in a stack of monoclinic HfO₂(001) on amorphous SiO₂, by its depth at interface 1, monoclinic HfO₂(001) under amorphous SiO₂", "interstitial O beside site 257 in a stack of monoclinic HfO₂(001) on amorphous SiO₂, and in stacks of the same bonding, by the share of Zr among Hf and Zr"], "model": "The clean cell has 267 atoms and is 11.5 × 11.6 Å in the plane. It repeats 13 Å of monoclinic HfO₂ and 14 Å of amorphous SiO₂, with no vacuum. The periodic stack has 13 Å of monoclinic HfO₂(001), at its own lattice, and 14 Å of amorphous SiO₂, with two abrupt interfaces and no hydrogen. The glass was melted and quenched between the crystal's faces, with springs to keep the crystal whole, on the learned potential NEP89, and then annealed on the learned potential PET-MAD, while a restraint kept the layers from polarising along the normal. This one was chosen from 8 that r²SCAN relaxed, by their energies, gaps, built-in fields and odd coordinations. r²SCAN aged it by keeping whichever of 377 local disturbances lowered it, and relaxed its atoms and its period. It is one model of many possible local structures.", "method": "Plane-wave PAW DFT in our DFT code, with waves that fade out about a cutoff of 510 eV and end at 561, the one k-point (¼, ¼, ¼) and 0.01 eV of Gaussian smearing. The meta-GGA r²SCAN and the screened hybrid HSE06 each relaxed all the atoms, at a fixed lattice. The learned potential PET-MAD, which knows no charge, relaxed 76 starts near this site and proposed 29 forms. Rough neutral single points, and then the relaxed states' orbitals, suggested which charges could be stable with the Fermi level between about -0.6 and 6.9 eV on HSE06's scale below. No charge past ±4 was tried, nor past ±2 in a cell that differs from the clean one only by an O atom or an added H. r²SCAN relaxed the likeliest forms, and some that were built by rule, with the charge +2, +1, 0, −1 or −2. In each charge that it held, it also relaxed any new form among the lowest two that another learned potential found from those forms and 32 or more distortions. That search had two rounds, whose starts and forms are counted together, repeats included. The second had more and other distortions, and handed up to twice as many forms to r²SCAN. HSE06 relaxed the lowest of them and further starts, with the charge +1, 0, −1 or −2. Each charge's lowest state was then solved again, in every functional, with a free spin and a search for lower electronic states. A charge counts only if it stays at the defect. Its periodic images are removed by this study's own solution of Komsa and Pasquarello's model, with a Gaussian charge and a fitted dipole between layers of calculated permittivity, lined up at the far atoms. As a check, HSE06 relaxed each state again in a cell of twice the area, without that search. A layer's band edges are calculated apart, in the same functional on a k-mesh, and lined up by the potential at its inner atoms. They are the bulk material's, and lack a thin layer's confinement, though a monolayer's are those of the lone sheet. A crystal's have r²SCAN's shift from spin–orbit coupling, which nothing else has, and a glass's lie in the tails of its bands. No energy has vibrations or temperature.", "known_errors": "Against 10 measured levels of dangling bonds at Si and SiC under SiO₂, HSE06 was 0.58 eV off on average (28% of the gap). That failed our check, as it did no better between like cases than predicting no change. On Si its +1/0 levels were on average 0.31 eV too low (28%), and its 0/−1 levels 0.13 eV too high (12%). On SiC those of a C adatom over a second-layer C, which may not be the measured centre, were 2.01 eV too high (62%). Against 46 measured levels of main-group defects in bulk crystals, placed in the middle of such stacks' channels, HSE06 gave a value for 43, and was 0.13 eV off on average (7% of the gap). That missed our marks, but beat predicting no change between like cases. Against 24 measured levels of transition metals placed likewise, HSE06 was 0.18 eV off on average (13% of the gap). That passed our check. Against 9 measured levels in insulators, which are less surely assigned, HSE06 gave a value for 7, and was 0.54 eV off on average (8% of the insulator's calculated gap), mostly too low. That missed our marks, but beat predicting no change between like cases. Against 36 measured valence offsets at insulators, HSE06 was 0.73 eV off on average (36% of their size), mostly too low. That missed our marks, but beat predicting no change between like cases. HSE06's isotropic hyperfine couplings were a median of 22% from 9 measured ones. That missed our marks, but beat predicting no change between like cases. This stack's HSE06 barrier for holes from monoclinic HfO₂ into amorphous SiO₂, as a mean over its interfaces, is 0.44 eV (43%) under the median of 2 laboratories' measurements. A 4×4 k-mesh moved r²SCAN's formation energies of seven defects by up to 0.03 eV (about 1%) in a stack on Si that is 12 Å wide, and a Si vacancy's by 0.18 eV (about 5%) in one of 11 Å. The search for forms had one round unless the method says two, and it can miss a lower one, above all in a glass. After one round, a harder search put some charge over 0.1 eV lower in r²SCAN in 18 of 70 random defects, by 0.55 eV on average (19% of those formation energies) and up to 1.3. After two, a third round did so in 8 of 50 others, by 0.47 eV on average (23% of those formation energies) and up to 1.0. A state with fewer than two unpaired electrons had our DFT code's light search for lower electronic states, and its standard one lowered none of 180 such states. In 139 defects, VASP's r²SCAN levels on the same structures differed by 0.02 eV on average (0.8% of the first layer's HSE06 gap).", "notes": ["In HSE06's charge 0 the added atom has displaced one of the stack's own, which leaves O222 as the interstitial. ", "In HSE06's charge −1 and −2 the added atom has pushed one of the stack's own over 2 Å away. The place given is the added atom's, and the trap may lie several Å from it.", "A cell of twice the area moves HSE06's energy of charge −2 by +0.32 eV, so the values aren't converged to better than that.", "The defect may have further levels in its own layer's wider gap, since a charge whose orbital lies in the bands of monoclinic HfO₂ can't be kept on it here."], "conventions": "Edges, levels and orbitals count from each functional's own valence edge of monoclinic HfO₂, where that layer comes nearest to the defect. A formation energy has the Fermi level there, and exchanges atoms with O₂ molecules. Atoms keep their numbers in the clean stack. The near atoms' places count from the defect's centre, with z across the layers. Each is at its periodic image nearest that, so a bond may cross the cell's edge. An IAO charge is an atom's charge in our DFT code's intrinsic atomic orbitals. A distortion includes any shift of whole layers against each other, which so small a cell can exaggerate.", "band_edges_eV": {"HSE06": {"monoclinic HfO₂": {"valence": 0.0, "conduction": 5.68}, "amorphous SiO₂": {"valence": -0.55, "conduction": 6.92}}, "HISS": {"monoclinic HfO₂": {"valence": 0.0, "conduction": 6.51}, "amorphous SiO₂": {"valence": -0.62, "conduction": 7.92}}, "TASK": {"monoclinic HfO₂": {"valence": 0.0, "conduction": 5.51}, "amorphous SiO₂": {"valence": -0.49, "conduction": 8.01}}, "r²SCAN": {"monoclinic HfO₂": {"valence": 0.0, "conduction": 4.58}, "amorphous SiO₂": {"valence": -0.45, "conduction": 5.91}}, "G₀W₀ from HSE06, in the bulk crystal, on HSE06's scale, with no like correction to the defect's levels": {"known_error": "G₀W₀'s edges aren't shown to be better than the hybrids'. It has no vertex terms or vibrations, its gap of Si is 1.41 eV, or 26% over the 1.12 measured at room temperature, and a start from r²SCAN made seven crystals' gaps 6 to 15% narrower.", "monoclinic HfO₂": {"valence": -0.84, "conduction": 5.76}}}, "lowest held charges as the Fermi level rises through the gap of monoclinic HfO₂": {"HSE06": ["0", "−2"], "HISS": ["0", "−2"], "TASK": ["0", "−2"], "r²SCAN": ["0", "−2"]}, "charge_transition_levels": [{"charges": "0/−1", "eV": {"HSE06": 2.63, "HISS": 3.49, "TASK": 1.43, "r²SCAN": 1.61}, "against monoclinic HfO₂": {"in the gap": ["HSE06", "HISS", "TASK", "r²SCAN"]}, "in_HSE06": {"both_charges_can_be_the_lowest": false, "mass_weighted_distortion_angstrom_root_u": 22.7, "note": "The two charges differ in their bonds, so the distortion and any relaxation energy include that rebonding, which may have a barrier.", "from the edges of monoclinic HfO₂, eV": {"over_valence": 2.63, "under_conduction": 3.05}, "from the edges of amorphous SiO₂, eV": {"over_valence": 3.19, "under_conduction": 4.29}, "eV in a cell of twice the area": 2.77}}, {"charges": "0/−2", "eV": {"HSE06": 2.16, "HISS": 2.81, "TASK": 1.27, "r²SCAN": 1.35}, "against monoclinic HfO₂": {"in the gap": ["HSE06", "HISS", "TASK", "r²SCAN"]}, "in_HSE06": {"both_charges_can_be_the_lowest": true, "mass_weighted_distortion_angstrom_root_u": 22.4, "note": "The two charges differ in their bonds, so the distortion and any relaxation energy include that rebonding, which may have a barrier.", "from the edges of monoclinic HfO₂, eV": {"over_valence": 2.16, "under_conduction": 3.52}, "from the edges of amorphous SiO₂, eV": {"over_valence": 2.72, "under_conduction": 4.76}, "eV in a cell of twice the area": 2.33}}, {"charges": "−1/−2", "eV": {"HSE06": 1.69, "HISS": 2.13, "TASK": 1.12, "r²SCAN": 1.08}, "against monoclinic HfO₂": {"in the gap": ["HSE06", "HISS", "TASK", "r²SCAN"]}, "in_HSE06": {"both_charges_can_be_the_lowest": false, "mass_weighted_distortion_angstrom_root_u": 3.1, "from the edges of monoclinic HfO₂, eV": {"over_valence": 1.69, "under_conduction": 3.99}, "from the edges of amorphous SiO₂, eV": {"over_valence": 2.25, "under_conduction": 5.23}, "at the fixed atoms of charge −1": {"vertical_level_eV": 3.59, "relaxation_energy_eV": 1.9}, "at the fixed atoms of charge −2": {"vertical_level_eV": 0.5, "relaxation_energy_eV": 1.19}, "eV in a cell of twice the area": 1.89}}], "U = E(q+1) + E(q−1) − 2E(q), in eV, by q": {"−1": {"HSE06": -0.94, "HISS": -1.35, "TASK": -0.31, "r²SCAN": -0.53}}, "charge_states": [{"charge": "0", "formation_energy_eV": {"HSE06": 1.95, "HISS": 1.95, "r²SCAN": 1.88}, "in_HSE06": {"net_spin_moment_mu_B": 0, "atoms": [{"atom": "O268", "bonds_angstrom": {"Si176": 1.606, "Si165": 1.616}, "bond_angles_degrees": [126.2], "iao_charge": -0.92}, {"atom": "Si156", "bonds_angstrom": {"O132": 1.579, "O208": 1.608, "O198": 1.619, "O257": 1.645}, "bond_angles_degrees": [101.4, 105.4, 108.4, 111.4, 111.9, 118.3], "iao_charge": 1.82, "iao_charge_in_the_clean_stack": 1.82}, {"atom": "O222", "bonds_angstrom": {"O257": 1.437, "Si176": 1.665}, "bond_angles_degrees": [108.1], "iao_charge": -0.49, "iao_charge_in_the_clean_stack": -0.92}, {"atom": "Si165", "bonds_angstrom": {"O246": 1.599, "O268": 1.616, "O231": 1.624, "O221": 1.627}, "bond_angles_degrees": [104.3, 106.7, 111.2, 111.4, 111.4, 111.6], "iao_charge": 1.85, "iao_charge_in_the_clean_stack": 1.84}, {"atom": "O257", "bonds_angstrom": {"O222": 1.437, "Si156": 1.645}, "bond_angles_degrees": [107.1], "iao_charge": -0.46, "iao_charge_in_the_clean_stack": -0.93}, {"atom": "Si176", "bonds_angstrom": {"O210": 1.594, "O201": 1.603, "O268": 1.606, "O222": 1.665}, "bond_angles_degrees": [107.2, 108.7, 108.8, 109.5, 111.0, 111.6], "iao_charge": 1.83, "iao_charge_in_the_clean_stack": 1.84}], "new_bonds_angstrom": {"Si156–O257": 1.64, "Si165–O268": 1.62, "Si176–O268": 1.61, "O222–O257": 1.44}, "broken_bonds_angstrom": {"Si156–O222": 2.48, "Si165–O257": 3.81, "Si176–O257": 2.51}, "largest_move_of_a_host_atom_angstrom": {"within 5 Å": 2.79, "beyond": 0.26}, "included_correction_for_periodic_images_eV": 0.0, "near_atoms_angstrom": {"O268": [0.0, 0.0, 0.0], "Si176": [1.33, 0.72, 0.55], "Si165": [-0.79, 0.37, -1.36], "O231": [-0.22, -0.68, -2.45], "O221": [-0.39, 1.9, -1.73], "O210": [2.41, -0.38, 0.93], "O257": [-0.38, 1.19, 2.34], "O246": [-2.37, 0.22, -1.16], "O201": [1.92, 1.76, -0.51], "O222": [0.94, 1.58, 1.92], "O198": [0.19, -1.55, 2.55], "Si167": [1.12, 2.52, -1.72], "Si156": [-0.21, -0.15, 3.27], "Si186": [-0.42, -2.24, -2.82], "O192": [-1.52, -2.87, -1.85], "Si175": [-3.83, 0.54, -0.57], "Si154": [3.29, -0.83, 2.21], "O132": [-1.67, -0.3, 3.87], "O208": [0.88, 0.06, 4.44]}}, "change of HSE06's formation energy in a cell of twice the area, eV": -0.01, "higher_forms_without_the_electronic_search": {"HSE06": [{"eV_higher": 0.13, "net_spin_moment_mu_B": 0, "new_bonds_angstrom": {"Si176–O268": 1.65, "O257–O268": 1.45}, "broken_bonds_angstrom": {"Si176–O257": 2.45}}], "r²SCAN": [{"eV_higher": 0.08, "net_spin_moment_mu_B": 0, "new_bonds_angstrom": {"Si176–O268": 1.66, "O257–O268": 1.48}, "broken_bonds_angstrom": {"Si176–O257": 2.45}}, {"eV_higher": 0.26, "net_spin_moment_mu_B": 0, "new_bonds_angstrom": {"Si165–O268": 1.61, "Si176–O268": 1.61, "O246–O257": 1.48}, "broken_bonds_angstrom": {"Si165–O246": 2.58, "Si176–O257": 3.78}}, {"eV_higher": 0.32, "net_spin_moment_mu_B": 0, "new_bonds_angstrom": {"Si154–O268": 1.66, "O210–O268": 1.48}, "broken_bonds_angstrom": {"Si154–O210": 2.45}}, {"eV_higher": 0.39, "net_spin_moment_mu_B": 0, "new_bonds_angstrom": {"Si176–O268": 1.66, "O210–O268": 1.48}, "broken_bonds_angstrom": {"Si176–O210": 2.22}}, {"eV_higher": 0.77, "net_spin_moment_mu_B": 0, "new_bonds_angstrom": {"Si165–O268": 1.65, "O257–O268": 1.47}, "broken_bonds_angstrom": {"Si165–O257": 2.36}}, {"eV_higher": 0.87, "net_spin_moment_mu_B": 0, "new_bonds_angstrom": {"Si186–O268": 1.85, "O257–O268": 1.53}}]}}, {"charge": "−1", "formation_energy_eV": {"HSE06": 4.59, "HISS": 5.43, "r²SCAN": 3.49}, "in_HSE06": {"net_spin_moment_mu_B": 1, "atoms": [{"atom": "O268", "bonds_angstrom": {"Si168": 1.604, "Si183": 1.668}, "bond_angles_degrees": [129.4], "iao_charge": -0.92}, {"atom": "O263", "bonds_angstrom": {"Si174": 1.673, "Si183": 1.841}, "bond_angles_degrees": [140.3], "iao_charge": -0.66, "iao_charge_in_the_clean_stack": -0.91}, {"atom": "O224", "bonds_angstrom": {"Si164": 1.668, "Si183": 1.765}, "bond_angles_degrees": [136.7], "iao_charge": -0.69, "iao_charge_in_the_clean_stack": -0.92}, {"atom": "Si164", "bonds_angstrom": {"O216": 1.593, "O134": 1.594, "O226": 1.631, "O224": 1.668}, "bond_angles_degrees": [101.7, 103.1, 106.3, 107.6, 113.0, 125.1], "iao_charge": 1.82, "iao_charge_in_the_clean_stack": 1.8}, {"atom": "O234", "bonds_angstrom": {"Si187": 1.751, "Hf3": 2.057, "Hf8": 2.12}, "bond_angles_degrees": [103.9, 105.1, 111.4], "iao_charge": -0.82, "iao_charge_in_the_clean_stack": -0.87}, {"atom": "Si168", "bonds_angstrom": {"O268": 1.604, "O236": 1.619, "O198": 1.633, "O226": 1.642}, "bond_angles_degrees": [106.0, 107.3, 107.9, 108.4, 112.8, 114.2], "iao_charge": 1.82, "iao_charge_in_the_clean_stack": 1.85}], "new_bonds_angstrom": {"Si164–O224": 1.67, "Si168–O268": 1.6, "Si183–O268": 1.67, "Si187–O234": 1.75}, "broken_bonds_angstrom": {"Si164–O234": 3.04, "Si168–O224": 2.8}, "largest_move_of_a_host_atom_angstrom": {"within 5 Å": 2.03, "beyond": 0.57}, "hirshfeld_spins": {"O263": 0.47, "O224": 0.42}, "hyperfine_couplings_MHz": [{"atom": "O224", "isotope": "O-17", "isotropic": -95.6, "principal_values": [-251.7, -17.9, -17.1]}, {"atom": "O263", "isotope": "O-17", "isotropic": -56.6, "principal_values": [-228.3, 29.0, 29.4]}, {"atom": "Si174", "isotope": "Si-29", "isotropic": 20.4, "principal_values": [19.6, 20.2, 21.5]}, {"atom": "Si164", "isotope": "Si-29", "isotropic": 12.1, "principal_values": [8.5, 13.7, 14.2]}], "localised_orbitals": [{"eV": 2.55, "spin": "down", "filling": 0.0, "share_on_the_near_atoms": 0.93, "largest_shares": {"O263": 0.45, "O224": 0.41}}], "included_correction_for_periodic_images_eV": -0.07, "near_atoms_angstrom": {"O257": [0.05, -0.08, -0.07], "Si176": [1.17, 0.75, 0.74], "Si165": [-0.79, 0.37, -1.37], "O222": [0.44, 1.21, 2.12], "O221": [-0.44, 1.92, -1.69], "O201": [1.66, 2.0, -0.16], "O231": [-0.3, -0.66, -2.52], "O246": [-2.37, 0.24, -1.12], "O210": [2.44, -0.16, 1.05], "O198": [0.27, -1.39, 2.53], "Si156": [-0.01, 0.07, 3.18], "Si167": [1.04, 2.61, -1.53], "Si186": [-0.5, -2.22, -2.85], "O192": [-1.65, -2.84, -1.91], "Si175": [-3.85, 0.53, -0.59], "Si168": [1.28, -2.62, 2.86], "Si154": [3.37, -0.63, 2.29], "O268": [1.08, -3.76, 1.74], "O236": [2.79, -2.04, 2.89], "Si183": [-0.26, -4.7, 1.42], "O224": [-1.15, -4.01, 2.78], "O134": [-1.51, -2.18, 4.76], "O226": [0.79, -3.29, 4.27], "Si164": [-0.81, -3.55, 4.35], "O263": [-1.34, 5.63, 2.09], "Si174": [-2.99, 5.39, 2.21], "O216": [-1.52, -4.69, 5.21], "O234": [-0.18, -4.28, 7.24], "Si187": [-1.84, -4.68, 6.82], "Hf8": [-0.33, -2.76, 8.7], "Hf3": [0.68, 5.53, 8.03]}}, "change of HSE06's formation energy in a cell of twice the area, eV": 0.13, "higher_forms_without_the_electronic_search": {"r²SCAN": [{"eV_higher": 0.37, "net_spin_moment_mu_B": 1, "new_bonds_angstrom": {"Si165–O268": 1.64, "Si176–O268": 1.61, "Si186–O257": 1.65}, "broken_bonds_angstrom": {"Si165–O257": 3.14, "Si176–O257": 3.59}}, {"eV_higher": 0.43, "net_spin_moment_mu_B": 1, "new_bonds_angstrom": {"Si186–O268": 1.65}}]}}, {"charge": "−2", "formation_energy_eV": {"HSE06": 6.28, "HISS": 7.57, "r²SCAN": 4.58}, "in_HSE06": {"net_spin_moment_mu_B": 0, "atoms": [{"atom": "O268", "bonds_angstrom": {"Si168": 1.594, "Si183": 1.722}, "bond_angles_degrees": [126.1], "iao_charge": -0.93}, {"atom": "Si164", "bonds_angstrom": {"O224": 1.582, "O134": 1.616, "O216": 1.617, "O226": 1.649}, "bond_angles_degrees": [102.6, 105.0, 105.4, 107.5, 116.3, 120.8], "iao_charge": 1.8, "iao_charge_in_the_clean_stack": 1.8}, {"atom": "O234", "bonds_angstrom": {"Si187": 1.753, "Hf3": 2.041, "Hf8": 2.104}, "bond_angles_degrees": [104.1, 105.0, 113.8], "iao_charge": -0.81, "iao_charge_in_the_clean_stack": -0.87}, {"atom": "Si168", "bonds_angstrom": {"O268": 1.594, "O236": 1.638, "O226": 1.639, "O198": 1.646}, "bond_angles_degrees": [104.0, 107.3, 108.4, 111.8, 112.2, 113.1], "iao_charge": 1.81, "iao_charge_in_the_clean_stack": 1.85}, {"atom": "O224", "bonds_angstrom": {"Si164": 1.582, "Si183": 1.737}, "bond_angles_degrees": [136.2], "iao_charge": -0.94, "iao_charge_in_the_clean_stack": -0.92}], "new_bonds_angstrom": {"Si164–O224": 1.58, "Si168–O268": 1.59, "Si183–O268": 1.72, "Si187–O234": 1.75}, "broken_bonds_angstrom": {"Si164–O234": 3.13, "Si168–O224": 2.69}, "largest_move_of_a_host_atom_angstrom": {"within 5 Å": 2.06, "beyond": 0.6}, "localised_orbitals": [{"eV": 0.66, "spin": "both", "filling": 1.0, "share_on_the_near_atoms": 0.86, "largest_shares": {"O268": 0.32, "O226": 0.26, "O264": 0.1, "O225": 0.06}}, {"eV": 1.39, "spin": "both", "filling": 1.0, "share_on_the_near_atoms": 0.93, "largest_shares": {"O224": 0.4, "O263": 0.23, "O268": 0.14, "O264": 0.1}}], "included_correction_for_periodic_images_eV": 0.19, "near_atoms_angstrom": {"O257": [0.05, -0.07, -0.07], "Si176": [1.19, 0.75, 0.74], "Si165": [-0.8, 0.38, -1.35], "O222": [0.48, 1.21, 2.13], "O221": [-0.43, 1.92, -1.69], "O201": [1.67, 2.0, -0.16], "O231": [-0.32, -0.66, -2.51], "O246": [-2.37, 0.26, -1.09], "O210": [2.46, -0.16, 1.04], "O198": [0.32, -1.38, 2.52], "Si156": [0.01, 0.05, 3.17], "Si167": [1.04, 2.61, -1.53], "Si186": [-0.52, -2.23, -2.84], "O192": [-1.68, -2.86, -1.93], "Si175": [-3.87, 0.47, -0.59], "Si154": [3.36, -0.69, 2.27], "Si168": [1.26, -2.69, 2.86], "O268": [1.06, -3.86, 1.8], "O236": [2.78, -2.09, 2.85], "O224": [-1.16, -3.85, 2.79], "Si183": [-0.39, -4.74, 1.51], "O226": [0.79, -3.25, 4.33], "O134": [-1.5, -2.15, 4.88], "Si164": [-0.83, -3.5, 4.3], "O216": [-1.51, -4.65, 5.22], "O234": [-0.16, -4.27, 7.26], "Si187": [-1.81, -4.65, 6.81], "Hf8": [-0.33, -2.75, 8.7], "Hf3": [0.69, 5.53, 8.0]}}, "change of HSE06's formation energy in a cell of twice the area, eV": 0.32, "higher_forms_without_the_electronic_search": {"r²SCAN": [{"eV_higher": 0.52, "net_spin_moment_mu_B": 0, "new_bonds_angstrom": {"O133–Si171": 2.03, "Si151–O257": 1.74, "Si165–O268": 1.62, "Si176–O268": 1.61, "Si186–O257": 1.59, "Si189–O218": 1.65}, "broken_bonds_angstrom": {"Si165–O257": 4.16, "Si176–O257": 5.21, "Si186–O218": 2.9, "Si189–O248": 3.24}}]}}], "to_add_to_HSE06's_formation_energies_eV": {"with O from amorphous SiO₂ that is in equilibrium with the element Si": 4.29}, "charges_tried_and_not_held": {"HSE06": {"+1": "the charge or a change of bonds went elsewhere in the stack"}, "r²SCAN": {"+2": "a hole lay in the stack's own filled states, wholly or in part", "+1": "a hole lay in the stack's own filled states, wholly or in part"}}, "agreement_of_the_functionals": {"formation_energies_of_one_sign": "3 of 3"}, "run_times": ["r²SCAN relaxation in our DFT code, 20 runs (267 to 268 atoms): 128 to 2,879 s each on 16 vCPUs (AMD EPYC, AMD EPYC 9755, Intel Xeon, Intel Xeon 6975P-C).", "search of the defect's forms with the learned potential PET-MAD, 2 runs (268 atoms): 452 to 623 s each on 16 vCPUs (AMD EPYC).", "r²SCAN single point with a search for lower states in our DFT code, 2 runs (267 to 268 atoms): 174 to 250 s each on 32 vCPUs (AMD EPYC).", "r²SCAN rough single points on the proposed forms in our DFT code, 8 runs (268 atoms): 102 to 827 s each on 16 vCPUs (AMD EPYC, AMD EPYC 9755, Intel Xeon, Intel Xeon 6975P-C).", "relaxations with a learned potential, and not DFT, 6 runs (268 atoms): 7 to 21 s each on one shared H100.", "r²SCAN relaxation in our DFT code, 6 runs (268 atoms): 16 to 45 s each on one H100.", "r²SCAN single point with a search for lower states in our DFT code, 3 runs (268 atoms): 18 to 19 s each on one H100.", "HSE06 relaxation in our DFT code, 7 runs (267 to 268 atoms): 418 to 3,121 s each on 32 vCPUs (AMD EPYC, Intel Xeon).", "HSE06 single point with a search for lower states in our DFT code (267 atoms): 61 s on one H200.", "HSE06 single point with a search for lower states in our DFT code, 5 runs (268 atoms): 1,448 to 5,193 s each on 32 vCPUs (AMD EPYC, Intel Xeon).", "HISS single point with a search for lower states in our DFT code, 3 runs (268 atoms): 1,503 to 3,599 s each on 32 vCPUs (AMD EPYC, Intel Xeon).", "HISS single point with a search for lower states in our DFT code (267 atoms): 89 s on one H200.", "TASK single point with a search for lower states in our DFT code, 3 runs (268 atoms): 208 to 288 s each on 32 vCPUs (AMD EPYC, Intel Xeon).", "TASK single point with a search for lower states in our DFT code (267 atoms): 20 s on one H200.", "HSE06 relaxation in our DFT code, 4 runs (534 to 535 atoms): 54 to 202 s each on one H100."]}